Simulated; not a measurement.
{"formula": "Fe3B4", "space_group": "Immm", "property": "surface energy and work function", "of": {"face": "(1 1 2)", "termination": "B, with FeB at 0.14 Å beneath it as cut"}, "method": {"name": "r²SCAN on a slab", "program": "dft", "known_error": "In our r²SCAN tests on four faces of Fe and Ni, work functions were 0.25 to 1.0 eV too low, and Fe's mean surface energy matched measurement; other magnets' are untested."}, "notes": ["The slab was started in the crystal's magnetic order, and no other was tried at the face.", "The surface stress is rough: in our test on one face of a metal, it went from 0.8 to 1.9 N/m with the mesh and the thickness.", "The moments are sizes, for each element's outermost atoms, however deep those lie. Each is within a sphere whose radius is about 0.4 of its atom's shortest bond, so a change in that bond at the face changes the value by that alone.", "The cut breaks 43.6 Fe–B (2.07 to 2.36 Å), 25.4 Fe–Fe (2.66 to 2.91 Å) and 7.3 B–B (1.78 Å) bonds per nm², for the two new faces together.", "The slab is bare and stoichiometric. A learned potential (PET-OMat) chose its cut and starting positions, from which r²SCAN relaxed it. A reconstruction may have been missed, and no other thickness was tried.", "The remaining notes are on the crystal's structure and ground state.", "r²SCAN puts the magnetic metals Cr, Fe and Co too low in energy beside many of their compounds, so one that has been made can seem unstable, most of all where that element is among its competing phases.", "r²SCAN can give a metal moments that are too large, or that the real one lacks, and can choose the wrong order."], "values": {"surface_energy_J_per_m2": 1.9, "work_function_eV": 4.88, "tensile_surface_stress_averaged_over_directions_N_per_m": 4.4, "outer_atoms_move_out_from_slab_middle_A": {"B": -0.02}, "moment_within_spheres_of_topmost_atoms_μB": {"Fe": 2.4}, "their_moment_within_spheres_in_the_crystal_μB": {"Fe": 1.54}}, "structure": {"cell": {"a": 2.909, "b": 2.94, "c": 12.666}, "sites": [["Fe", "2a", 0, 0, 0], ["Fe", "4j", 0.5, 0, 0.316], ["B", "4i", 0, 0, 0.4323], ["B", "4j", 0.5, 0, 0.147]], "relaxed_in": "r²SCAN", "starting_structure": "a calculated one from the Alexandria database", "slab": {"atoms": 84, "thickness_A": 11.8, "surface_cell": {"a": 4.14, "b": 13.32, "gamma": 90.2}}}, "ground_state": {"method": "r²SCAN", "program": "dft", "energy_above_hull_meV_per_atom": 72, "magnetic_order": "antiferromagnetic"}, "run_times": {"this_property": ["The learned potential PET-OMat, first guess at the structure, which DFT may not use (14 atoms): 10 s on 4 vCPUs (Intel Xeon).", "The learned potential PET-OMat, screening and relaxations of candidate slabs, 4 runs: from 22 s (at most 96 atoms, 1 face) to 3.2 min (at most 96 atoms, 12 faces) on 16 vCPUs, summing to 6.2 min.", "r²SCAN relaxation in a fixed cell, 4 runs (spin-polarised, cell with vacuum): from 19 s (14 atoms, 169 k-points, 4 steps) to 3.2 min (84 atoms, 27 k-points, 6 steps) on 16 vCPUs (AMD EPYC), summing to 7.9 min.", "r²SCAN single point, 7 runs (spin-polarised): from 20 s (14 atoms, 2,166 k-points) to 4.8 min (84 atoms, 70 k-points, cell with vacuum) on 16 vCPUs, summing to 12 min.", "Together these used 7.1 vCPU-hours.", "These runs were for 4 cuts of its faces together."]}}